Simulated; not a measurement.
{"formula": "LiV3O8", "space_group": "P2_1/m", "property": "the electronic and static permittivities, Born charges and optical vibrations at Γ", "method": {"name": "the dielectric response, starting from the crystal as relaxed in HSE06+D3", "program": "our DFT code", "run_in": "HSE06+D3", "as_run": ["Our DFT code calculated the response to a field and the vibrations at Γ by perturbation theory in HSE06+D3, for the relaxed crystal. The force constants come from a coarser k-mesh than usual, and are corrected by the change that r²SCAN shows between the two."], "by_quantity": ["birefringence: HSE06+D3, of the electrons alone, at long wavelengths; in size", "refractive index: HSE06+D3, of the electrons alone, at long wavelengths"], "in_general": "Perturbation theory gives the electronic permittivity and, except in most magnets, the Born charges. Where it can't take the ground state's functional, another stands in. Harmonic vibrations give the ions' part. Against measurements, r²SCAN's electronic permittivity was typically 5% off (HSE06's 2%), at worst 31% high or 66% low, and the top frequency 3%. Across 120 crystals, r²SCAN's static permittivity was typically 4% off below 20, and 21% above. Our DFT code gives the electrons' response and force constants. A repeat uses VASP. Our own scripts take slopes where runs give only forces or Berry phases, impose symmetry and sum rules, find the modes, and apply Gonze and Lee's formulas."}, "notes": ["Our DFT code calculated the response to a field and the vibrations at Γ by perturbation theory in HSE06+D3, for the relaxed crystal. The force constants come from a coarser k-mesh than usual, and are corrected by the change that r²SCAN shows between the two."], "caution": "Some of these results are doubtful; see the notes after them.", "structure": {"cell": {"a": 6.536, "b": 3.525, "c": 11.607, "beta": 104.6}, "sites": [["Li", "2e", 0.1836, 0.25, 0.1808], ["V", "2e", 0.6987, 0.25, 0.0376], ["V", "2e", 0.7302, 0.25, 0.3076], ["V", "2e", 0.8657, 0.25, 0.5814], ["O", "2e", 0.0553, 0.25, 0.4278], ["O", "2e", 0.1802, 0.25, 0.676], ["O", "2e", 0.3913, 0.25, 0.9595], ["O", "2e", 0.503, 0.25, 0.2197], ["O", "2e", 0.6644, 0.25, 0.45], ["O", "2e", 0.7559, 0.25, 0.6876], ["O", "2e", 0.8256, 0.25, 0.9374], ["O", "2e", 0.8772, 0.25, 0.1728]], "relaxed_in": "HSE06+D3", "starting_structure": "a calculated one from the Materials Project"}, "values": {"electronic_permittivity": 4.64, "static_permittivity": null, "refractive_index": 2.154, "birefringence": 0.43, "lowest_optical_vibration_at_Γ_in_cm⁻¹": -32, "highest_vibration_at_Γ_without_the_longitudinal_shift_in_cm⁻¹": 1125, "highest_vibration_at_Γ_with_the_longitudinal_shift_in_cm⁻¹": 1126}, "notes_on_the_results": {"notes": ["Electronic permittivity ε∞, with the ions held: 5.34 along b, and from 3.54 to 5.05 in the plane of a and c, with a mean of 4.64. Well below the gap and above the vibrations, the mean gives a refractive index of 2.154, and the birefringence is 0.430.", "Born charges in e, as means over directions, with their range over an element's sites: Li +1.46, V +4.85 to +5.67, O −2.81 to −1.43.", "The static permittivity is too unsure to count as a result. A polar vibration, at 31i cm⁻¹, is too near zero to tell whether the crystal would distort, since for such a vibration a real frequency under 48 cm⁻¹ can't be told from an imaginary one. From the electrons and the real vibrations alone, the static permittivity would be 48.3 along b, and from 6.78 to 32.4 in the plane of a and c, with a mean of 29.1.", "Optical vibrations at Γ, without the longitudinal shift, run from 32i to 1125 cm⁻¹, and number 69. Other imaginary ones lie at 31i cm⁻¹. The lowest one's kinetic energy is 95% Li, and the highest one's 74% O and 26% V. With the field that a long polar wave brings, the highest frequency in any direction is 1126 cm⁻¹."], "on_the_method": {"caveats": ["Other imaginary ones lie at 31i cm⁻¹.", "The static permittivity is too unsure to count as a result. A polar vibration, at 31i cm⁻¹, is too near zero to tell whether the crystal would distort, since for such a vibration a real frequency under 48 cm⁻¹ can't be told from an imaginary one."]}}, "run_times": {"this_calculation": ["Our DFT code, HSE06+D3 DFPT Γ-point phonons with their ground state (24 atoms, 18 k-points): 32 min on 16 vCPUs (AMD EPYC).", "Our DFT code, r²SCAN DFPT Γ-point phonons with their ground state, 2 runs (24 atoms): 51 s (18 k-points) and 78 s (60 k-points) on 16 vCPUs (AMD EPYC).", "Our DFT code, HSE06 single point (24 atoms, 18 k-points): 27 s on 16 vCPUs (Intel Xeon).", "Our DFT code, HSE06 DFPT permittivity and Born charges with their ground state (24 atoms, 18 k-points): 17 min on 16 vCPUs (Intel Xeon).", "Together these used 14 vCPU-hours."]}}